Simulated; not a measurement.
{"material": "amorphous Hf₄₄Zr₃₈Y₁₈ oxide", "nominal_atomic_percent": {"Hf": 15.12, "O": 65.64, "Y": 6.19, "Zr": 13.06}, "how_its_cells_were_made": "The learned potential PET-MAD-S 1.6 cooled 6 melts of about 99 atoms (starting temperature 4000 to 4500 K) at 95 to 290 K/ps, with its pressure corrected to DFT's, to 45% of their starting temperature, and then to 300 K in a few ps. VASP, in r²SCAN+rVV10 without spin, then relaxed each glass's atoms and volume at 0 K. Springs kept the hot anions from pairing. So fast a quench leaves more disorder than a real glass has, and the composition may really crystallise or unmix.", "cell": "Number 6 of 6. One cell's values scatter about the glass's.", "atoms_in_the_cell": {"Hf": 15, "O": 65, "Y": 6, "Zr": 13}, "structure": {"method": "A learned potential's quench, last relaxed in r²SCAN+rVV10 by our DFT code.", "cubic_cell_side_angstrom": 10.864, "positions_angstrom": {"Hf": [[0.57, 10.38, 3.36], [6.09, 7.39, 2.96], [5.5, 2.42, 8.58], [0.64, 1.94, 1.11], [0.53, 2.55, 8.38], [4.02, 10.38, 2.78], [0.47, 7.27, 2.46], [3.14, 4.56, 9.78], [8.63, 10.18, 1.86], [2.96, 3.66, 6.28], [6.26, 9.15, 0.19], [5.66, 6.17, 7.43], [8.26, 4.07, 7.24], [0.06, 9.92, 7.21], [5.91, 4.49, 4.43]], "O": [[8.72, 9.81, 7.62], [6.71, 4.53, 8.55], [9.85, 0.41, 0.37], [1.54, 8.62, 3.64], [3.53, 5.46, 0.71], [2.54, 9.58, 9.89], [1.8, 1.96, 6.94], [10.25, 7.98, 6.77], [5.71, 7.2, 0.85], [4.51, 7.63, 6.7], [4.62, 5.97, 3.67], [7.08, 5.47, 2.96], [8.22, 8.84, 10.53], [7.5, 7.16, 7.6], [1.47, 1.47, 10.02], [5.66, 0.36, 3.46], [0.43, 10.84, 5.39], [10.07, 6.51, 9.09], [4.3, 9.62, 0.87], [0.11, 1.49, 2.94], [8.14, 1.3, 2.27], [8.31, 5.41, 0.13], [1.62, 6.48, 5.9], [4.87, 3.32, 10.36], [9.41, 10.32, 3.65], [2.18, 6.33, 9.02], [10.43, 9.06, 1.77], [7.23, 5.29, 5.84], [9.86, 3.15, 0.74], [6.08, 0.33, 7.45], [9.61, 3.64, 8.85], [4.69, 5.97, 9.22], [6.75, 2.64, 4.14], [5.35, 8.64, 9.39], [7.11, 8.96, 2.14], [4.06, 2.08, 5.68], [2.11, 9.88, 7.15], [7.79, 0.45, 5.51], [4.25, 0.85, 9.04], [4.64, 4.89, 6.07], [10.33, 0.84, 8.09], [1.47, 7.75, 0.7], [6.63, 2.66, 6.81], [4.84, 3.55, 2.83], [2.05, 3.22, 1.48], [2.48, 0.35, 3.74], [2.25, 3.83, 4.42], [4.49, 8.54, 3.36], [1.11, 4.28, 7.13], [9.23, 2.51, 6.44], [1.61, 10.85, 1.32], [4.24, 1.18, 1.47], [1.14, 4.03, 9.82], [9.73, 5.39, 6.48], [7.46, 1.85, 9.19], [7.2, 3.31, 1.09], [3.75, 3.51, 8.16], [4.3, 10.37, 5.61], [9.57, 3.82, 3.69], [6.88, 0.28, 0.5], [10.44, 5.65, 1.5], [1.84, 6.03, 3.2], [10.79, 9.05, 9.09], [7.15, 7.73, 4.61], [9.96, 6.72, 3.99]], "Y": [[0.32, 4.91, 4.75], [9.1, 1.69, 4.26], [4.39, 9.65, 7.75], [3.22, 7.39, 4.79], [3.55, 7.58, 10.58], [6.16, 5.1, 10.76]], "Zr": [[0.73, 6.29, 7.62], [8.72, 4.61, 2.11], [2.52, 0.5, 5.74], [10.19, 5.0, 10.37], [5.84, 0.99, 5.48], [8.67, 7.03, 5.6], [3.25, 0.47, 10.66], [3.08, 4.52, 2.54], [8.18, 0.87, 7.42], [8.33, 1.79, 0.12], [6.0, 1.96, 2.2], [0.7, 9.47, 10.86], [8.83, 8.17, 8.77]]}}, "density": {"method": "The volume that VASP's r²SCAN+rVV10 gave after the learned potential's quench.", "known_error": "It was 4% from the measured density (root mean square) in 45 oxide glasses and dense films.", "g_per_cm3": 7.04}, "thermal_conductivity": {"method": "Calculated by the harmonic theory of Allen and Feldman, in r²SCAN+rVV10 without spin, by our plane-wave PAW DFT code. That relaxed the cell's atoms again at its volume, to 0.003 eV/Å, and found its force constants by perturbation theory, at 500 eV and Γ. They were interpolated to 4×4×4 wavevectors, with the long-ranged forces of the Born charges. A mode's diffusivity sums its couplings to the others by the heat flux, and we gave that sum's delta function a Gaussian's standard deviation of 1.1 meV, which is four spacings of the lower half of the modes. The modes have Bose–Einstein statistics, and the structure is frozen at every temperature. Anharmonicity, the long free paths of sound waves, any electrons' heat and a film's interfaces are left out.", "known_error": "It usually reads low, and it failed its check on films. For about 55 bulk oxide glasses at room temperature, it gave a median 0.8 of the measured value, and 0.65 to 1.1 for eight in ten. About a quarter of those were measured as diffusivities, which we multiplied by our own heat capacities. For 19 oxide and nitride films the median was 0.8 too, but that range was 0.5 to 1.6, and it predicted the changes between one laboratory's films no better than assuming none. In–Zn and In–Ga–Zn oxides read 0.45 to 0.75, and no oxide of Hf or Zr could be checked. Other temperatures are nearly unchecked, and the cold values can be much lower still, as Si₃N₄'s was at 100 K.", "at_300_k_w_per_m_k": 0.89, "along_x_y_and_z_at_300_k_w_per_m_k": [0.95, 0.856, 0.863], "by_temperature_w_per_m_k": {"100 K": 0.44, "150 K": 0.613, "200 K": 0.738, "250 K": 0.827, "300 K": 0.89, "400 K": 0.967, "500 K": 1.01, "600 K": 1.04}}, "dielectric_response": {"method": "Perturbation theory in r²SCAN+rVV10 by our DFT code, on a shifted 2×2×2 mesh, with the ions' part from the harmonic modes at Γ. One soft mode can dominate that part in a cell.", "known_error": "These weren't themselves checked against measurements. In 356 oxide cells both constants were a median 2% above those of a method in VASP, whose static constant erred by about 25% against measured oxides. That one was 1.6 to 1.8 times too high for five of nine films with much La or Zr, and only 0.4 to 0.6 of the four highest measured constants, those of Nb₂O₅, SrTa₂O₆, LaLuO₃ and a bismuth borate.", "electronic_dielectric_constant": 4.35, "static_dielectric_constant": 20.2, "mean_born_charges_e": {"Hf": 5.02, "O": -2.53, "Y": 3.99, "Zr": 5.04}}, "notes_on_the_results": {"remarks": ["3 of the 6 melts showed Bragg peaks at first, and ended amorphous only when cooled again, faster."]}, "run_times": ["r²SCAN+rVV10 relaxation, perturbation theory with a field and Allen–Feldman sums in our DFT code (99 atoms): 686 s on 16 vCPUs (AMD EPYC)."]}